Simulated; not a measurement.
{"formula": "MnTiO3", "space_group": "R-3c", "property": "refractive index and optical absorption", "method": {"name": "r²SCAN+U by independent particles, moved to HSE06's gap, without excitons, local fields, phonons or spin–orbit coupling", "program": "dft", "known_error": "We have no test on magnets, and in our tests on 54 other crystals with direct gaps over 1.2 eV, it missed the refractive index measured below the gap by 3% on average."}, "notes": ["In a magnet one shift for all transitions is crude, and those within an ion's own shell, which colour many such crystals, are missing. Its magnetic order, with its orbitals, has less symmetry than the given structure, and so adds to any difference between polarisations. Domains, or warmth, would average that part out.", "The onsets share the error of HSE06's gap. In our tests on 44 magnetic insulators of 3d metals, HSE06 missed the measured gap, mostly an edge of absorption, by 0.7 eV on average, and was usually too wide.", "The remaining notes are on the crystal's structure and ground state.", "In our tests on oxides of divalent Mn or Ni, the gap in r²SCAN with a U was mostly too narrow, by up to 1.8 eV.", "r²SCAN+U can choose the wrong magnetic order, or give one to a crystal that really has none."], "caution": "Some of these results are doubtful; see the notes after them.", "structure": {"cell": {"a": 5.254, "c": 13.3}, "sites": [["Mn", "6a", 0, 0, 0.25], ["Ti", "6b", 0, 0, 0], ["O", "18e", 0.3916, 0, 0.25]], "relaxed_in": "r²SCAN+U (U = 1.7 eV on Mn and 1.4 eV on Ti)", "starting_structure": "a calculated one from the Open Quantum Materials Database"}, "values": {"refractive_index_at_long_wavelengths": 2.34, "electronic_permittivity": 5.46, "refractive_index_at_589_nm": 2.46, "refractive_index_at_589_nm_by_polarisation": {"across c": 2.47, "along c": 2.44}, "birefringence_at_long_wavelengths": 0.034, "birefringence_at_589_nm": 0.034, "abbe_number": 14, "onset_of_direct_absorption_at_1_per_μm_eV": 3.31, "onset_above_band_gap_eV": 0.09, "onset_of_direct_absorption_at_10_per_μm_eV": 3.52, "direct_absorption_at_589_nm_per_μm": 0, "efficiency_of_an_ideal_solar_cell_0.5_μm_thick_by_direct_absorption_percent": 2.2}, "measured": ["Measured on MnTiO3 (pyrophanite): refractive index 2.48 (at 589 nm, anisotropic crystal).", "Measured on MnTiO3 (pyrophanite, R-3): refractive index 2.481 (at 589 nm, in the basal plane).", "Measured on MnTiO3 (pyrophanite, R-3): refractive index 2.21 (at 589 nm, along c).", "Measured on MnTiO3 (pyrophanite, R-3): refractive index 2.481 (single crystal, at 589 nm, in the basal plane, natural mineral).", "Measured on MnTiO3 (trigonal, R-3): refractive index 2.2 (single crystal, at 589 nm, along c).", "Measured on MnTiO3 (pyrophanite, R-3): size of the birefringence 0.27 (at 589 nm)."], "ground_state": {"method": "r²SCAN+U", "program": "dft", "energy_above_hull_meV_per_atom": 75, "magnetic_order": "antiferromagnetic"}, "notes_on_the_results": {"notes": ["Every transition is moved up by 0.90 eV, which makes the least direct gap 3.22 eV, as in HSE06. That is also its band gap.", "The transition across r²SCAN+U's least direct gap is forbidden or nearly so: its Kane energy 2|p|²/m is under 0.01 eV. The first transition at that point whose mean Kane energy is 1 eV or more lies 0.13 eV higher.", "The polarisations' onsets lie close together: their spread, from where one reaches 1 per μm to where all do, is 0.04 eV.", "Up to 10 eV, the mean ε₂, smoothed by 0.1 eV, has peaks of 6.5 at 4.7 eV and 5.9 at 7.7 eV.", "The order of its spins splits polarisations that the given structure makes alike, so the spread of the onsets is unsure, and the birefringence may owe something to that order.", "The remaining notes are on the crystal's structure and ground state.", "The crystal lies 75 meV per atom above another structure of this formula, a measured one (COD 9007384) in space group R-3.", "In its magnetic order, a distortion strains the crystal by up to 0.2% and shifts atoms by up to 0.02 Å, which is averaged out in the structure that is given."]}, "run_times": {"this_property": ["HSE06 single point with band energies (20 atoms, 32 k-points, bands at 3 k-points, spin-polarised): 54 s on 16 vCPUs (Intel Xeon).", "r²SCAN+U single point with independent-particle optics (20 atoms, 216 k-points, 181 bands, k·p interpolation between the k-points, spin-polarised): 2.4 min on 16 vCPUs (Intel Xeon).", "r²SCAN+U single point with independent-particle optics (20 atoms, 216 k-points, 1 k-point for the optics, 67 empty bands, spin-polarised): 37 s on 16 vCPUs (Intel Xeon).", "Together these used 62 vCPU-minutes."]}}